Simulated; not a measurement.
{"formula": "Ba2InZrO6", "space_group": "Fm-3m", "property": "band gap", "method": {"name": "HSE06, without phonons or spin–orbit coupling", "program": "dft", "known_error": "In our tests HSE06 and r²SCAN disagreed on which magnets are half-metals, as on Co₂MnSi and Co₂FeSi, and we have no test of one spin's gap against measurement."}, "notes": ["HSE06 exaggerates a metal's splitting of the spins, and can make a half-metal of one that really has no such gap, or no moments.", "The calculation keeps the crystal's symmetry, so it could miss a gap that needs orbitals or charges to order, or atoms to pair.", "The remaining notes are on the crystal's structure and ground state.", "r²SCAN can give a metal moments that are too large, or that the real one lacks, and can choose the wrong order."], "caution": "The crystal's structure or ground state is in some doubt; see the notes after the results.", "values": {"band_gap_eV": 0.0, "gap_of_one_spin_eV": 6.5, "sizes_of_the_largest_moments_within_atomic_spheres_μB": {"O": 0.18}}, "structure": {"cell": {"a": 8.451}, "sites": [["Ba", "8c", 0.25, 0.25, 0.25], ["In", "4a", 0, 0, 0], ["Zr", "4b", 0.5, 0.5, 0.5], ["O", "24e", 0.2538, 0, 0]], "relaxed_in": "r²SCAN", "starting_structure": "a calculated one from the Materials Project"}, "ground_state": {"method": "r²SCAN", "program": "dft", "energy_above_hull_meV_per_atom": 67, "band_gap_eV": 0.0, "magnetic_order": "ferromagnetic"}, "notes_on_the_results": {"notes": ["It is a half-metal in HSE06: the majority spin has a gap of 6.50 eV, with the Fermi level about 0.4 eV above the gap's lower edge.", "In r²SCAN it is a half-metal too.", "The remaining notes are on the crystal's structure and ground state.", "The crystal's carriers and moments are those of holes in its anions' p bands. A functional without exact exchange spreads such holes too far, and so can a hybrid on the same symmetric structure. A real crystal would probably trap them, on single anions or in bonds between two, and not be a magnetic metal."]}, "run_times": {"this_property": ["HSE06 single point with band energies (10 atoms, 5×5×5 k-mesh, bands at 8 k-points, spin-polarised): 41 s on 16 vCPUs (AMD EPYC)."]}}